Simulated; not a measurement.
{"formula": "Pr2ThS5", "space_group": "Pnma", "property": "phonon spectrum", "method": {"name": "harmonic phonons by finite displacements in r²SCAN", "program": "Our DFT code for the forces and phonopy 4.13 for the interpolation, with our own scripts for the force constants and sums", "known_error": "In our tests of r²SCAN on insulators without moments, the highest optical frequency at Γ, without any longitudinal shift, was typically 1.3% from the measured one (91 crystals) and the entropy at 298 K 1.2% (62), with nine in ten within about 6 and 4%, but one soft polar mode was 30% too low."}, "notes": ["The force constants are from frozen waves at 8 distinct wavevectors, on a superlattice that is at least 15 Å across.", "The LO–TO splitting is from Born charges and ε∞ found by perturbation theory in our DFT code with r²SCAN.", "The optical frequencies at Γ are without the shift of the longitudinal modes.", "The sums over the modes are given whether or not the crystal survives to each temperature, and leave out anharmonicity and thermal expansion.", "The sums also lack the part of the 4f electrons that are held in the core.", "An instability between the calculated wavevectors could be missed, as could a weak one to a uniform strain.", "The Debye temperature is that of a Debye spectrum with the same mean frequency, and can lie far from the usual one, which rests on the sound waves.", "The dispersion's lines are in the reciprocal axes of the conventional cell, and run from Γ up to the wave that doubles the primitive cell. A point with * is interpolated, which is least sure for the lowest branches, and can make a real mode imaginary. At ζ = 0 the longitudinal modes have their shift for that direction. Only the lowest and the highest modes are listed, and … stands for the rest.", "Wavevectors q are in the reciprocal axes of the conventional cell.", "The vibrations are calculated without spin–orbit coupling, which can shift them with such heavy atoms.", "Our tests of these vibrations against measurement had no crystal with a partly filled 4f shell in the core.", "The remaining notes are on the crystal's structure and ground state.", "Pr is calculated as trivalent, with its 4f electrons held in the core, so their moment and levels are left out. Its PAW file is pslibrary's, regenerated with an added f projector that was set by agreement with VASP.", "The gap in r²SCAN is typically 20 to 30% too narrow, by our tests.", "The ground state's values with spin–orbit coupling are our DFT code's without it, plus the changes that VASP finds in r²SCAN, since our DFT code can't add it with our PAW files that hold 4f electrons in the core."], "values": {"has_imaginary_modes": false, "highest_frequency_cm-1": 342, "optical_frequencies_at_gamma_cm-1": [60, 62, 62, 62, 64, 66, 67, 69, 73, 78, 80, 80, 85, 87, 89, 89, 94, 96, 97, 102, 104, 106, 108, 114, 119, 121, 126, 129, 129, 131, 138, 147, 147, 152, 155, 158, 158, 161, 169, 170, 171, 172, 175, 179, 180, 180, 182, 185, 188, 188, 191, 193, 194, 202, 204, 207, 210, 210, 216, 223, 224, 229, 230, 230, 233, 235, 236, 238, 238, 240, 243, 250, 259, 265, 265, 266, 270, 271, 276, 278, 279, 281, 283, 290, 293, 297, 297, 303, 315, 318, 325, 329, 335], "highest_longitudinal_frequency_at_gamma_cm-1": 342, "frequencies_at_zone_boundary_cm-1": {"q = (1/2, 0, 0)": [35, 35, 35, 35, 55, 55, 64, 64, 72, 72, 73, 73, 79, 79, 80, 80, 90, 90, 92, 92, 94, 94, 96, 96, 106, 106, 113, 113, 128, 128, 131, 131, 134, 134, 148, 148, 154, 154, 159, 159, 164, 164, 172, 172, 177, 177, 182, 182, 185, 185, 187, 187, 190, 190, 194, 194, 208, 208, 210, 210, 218, 218, 220, 220, 226, 226, 234, 234, 236, 236, 240, 240, 250, 250, 260, 260, 265, 265, 273, 273, 273, 273, 279, 279, 283, 283, 298, 298, 298, 298, 313, 313, 322, 322, 333, 333], "q = (0, 1/2, 0)": [50, 50, 51, 51, 62, 62, 62, 62, 73, 73, 74, 74, 83, 83, 88, 88, 92, 92, 94, 94, 105, 105, 106, 106, 110, 110, 112, 112, 114, 114, 119, 119, 135, 135, 136, 136, 154, 154, 154, 154, 161, 161, 170, 170, 172, 172, 176, 176, 188, 188, 188, 188, 193, 193, 206, 206, 206, 206, 213, 213, 217, 217, 221, 221, 225, 225, 226, 226, 241, 241, 243, 243, 249, 249, 252, 252, 259, 259, 263, 263, 284, 284, 286, 286, 290, 290, 291, 291, 304, 304, 316, 316, 325, 325, 326, 326], "q = (1/2, 1/2, 0)": [50, 50, 50, 50, 58, 58, 58, 58, 80, 80, 80, 80, 84, 84, 84, 84, 94, 94, 94, 94, 104, 104, 104, 104, 108, 108, 108, 108, 120, 120, 120, 120, 134, 134, 134, 134, 154, 154, 154, 154, 168, 168, 168, 168, 173, 173, 173, 173, 188, 188, 188, 188, 199, 199, 199, 199, 210, 210, 210, 210, 218, 218, 218, 218, 225, 225, 225, 225, 241, 241, 241, 241, 250, 250, 250, 250, 264, 264, 264, 264, 283, 283, 283, 283, 290, 290, 290, 290, 311, 311, 311, 311, 326, 326, 326, 326], "q = (0, 0, 1/2)": [51, 51, 52, 52, 61, 61, 70, 70, 70, 70, 71, 71, 78, 78, 81, 81, 81, 81, 88, 88, 92, 92, 96, 96, 104, 104, 122, 122, 128, 128, 129, 129, 133, 133, 144, 144, 146, 146, 164, 164, 164, 164, 171, 171, 173, 173, 174, 174, 180, 180, 187, 187, 191, 191, 194, 194, 204, 204, 213, 213, 213, 213, 225, 225, 227, 227, 233, 233, 233, 233, 242, 242, 247, 247, 263, 263, 268, 268, 271, 271, 275, 275, 284, 284, 286, 286, 294, 294, 295, 295, 309, 309, 324, 324, 335, 335], "q = (1/2, 0, 1/2)": [55, 55, 60, 60, 60, 60, 62, 62, 71, 71, 72, 72, 75, 75, 82, 82, 86, 86, 86, 86, 90, 90, 96, 96, 108, 108, 116, 116, 120, 120, 127, 127, 144, 144, 145, 145, 145, 145, 159, 159, 164, 164, 170, 170, 173, 173, 175, 175, 180, 180, 185, 185, 195, 195, 199, 199, 203, 203, 204, 204, 221, 221, 225, 225, 225, 225, 228, 228, 235, 235, 242, 242, 250, 250, 268, 268, 268, 268, 268, 268, 277, 277, 281, 281, 283, 283, 294, 294, 297, 297, 307, 307, 325, 325, 336, 336], "q = (0, 1/2, 1/2)": [56, 56, 60, 60, 64, 64, 70, 70, 76, 76, 76, 76, 79, 79, 83, 83, 90, 90, 91, 91, 96, 96, 98, 98, 110, 110, 118, 118, 126, 126, 127, 127, 128, 128, 130, 130, 151, 151, 157, 157, 166, 166, 169, 169, 172, 172, 177, 177, 184, 184, 186, 186, 191, 191, 198, 198, 200, 200, 209, 209, 211, 211, 226, 226, 229, 229, 232, 232, 234, 234, 238, 238, 252, 252, 253, 253, 263, 263, 270, 270, 279, 279, 282, 282, 291, 291, 294, 294, 307, 307, 309, 309, 326, 326, 328, 328], "q = (1/2, 1/2, 1/2)": [62, 62, 62, 62, 68, 68, 68, 68, 75, 75, 75, 75, 80, 80, 80, 80, 83, 83, 83, 83, 102, 102, 102, 102, 116, 116, 116, 116, 124, 124, 124, 124, 131, 131, 131, 131, 155, 155, 155, 155, 166, 166, 166, 166, 174, 174, 174, 174, 185, 185, 185, 185, 197, 197, 197, 197, 203, 203, 203, 203, 215, 215, 215, 215, 231, 231, 231, 231, 239, 239, 239, 239, 251, 251, 251, 251, 267, 267, 267, 267, 279, 279, 279, 279, 294, 294, 294, 294, 307, 307, 307, 307, 327, 327, 327, 327]}, "dispersion_cm-1": {"(ζ, 0, 0)": {"ζ = 0": [0, 0, 0, 60, 62, 62, 62, 64, 66, 67, 69, 73, 78, 80, 80, 85, 87, 89, "…", 315, 318, 325, 329, 335], "ζ = 1/4*": [18, 18, 29, 49, 51, 64, 64, 65, 69, 71, 73, 73, 77, 79, 83, "…", 314, 319, 324, 330, 335], "ζ = 1/2": [35, 35, 35, 35, 55, 55, 64, 64, 72, 72, 73, 73, 79, 79, 80, 80, 90, 90, 92, 92, 94, 94, 96, 96, 106, 106, 113, 113, 128, 128, "…", 298, 298, 298, 298, 313, 313, 322, 322, 333, 333]}, "(0, ζ, 0)": {"ζ = 0": [0, 0, 0, 60, 62, 62, 62, 64, 66, 67, 69, 75, 78, 80, 80, 85, 87, 89, "…", 315, 318, 318, 325, 329, 335], "ζ = 1/4*": [26, 27, 50, 60, 62, 63, 64, 64, 69, 69, 72, 73, 77, 78, 81, "…", 315, 321, 323, 328, 334], "ζ = 1/2": [50, 50, 51, 51, 62, 62, 62, 62, 73, 73, 74, 74, 83, 83, 88, 88, 92, 92, 94, 94, 105, 105, 106, 106, 110, 110, 112, 112, 114, 114, "…", 291, 291, 304, 304, 316, 316, 325, 325, 326, 326]}, "(0, 0, ζ)": {"ζ = 0": [0, 0, 0, 60, 62, 62, 62, 64, 66, 67, 70, 73, 78, 80, 80, 85, 87, 89, "…", 315, 325, 326, 329, 342], "ζ = 1/4*": [27, 29, 49, 58, 62, 63, 63, 63, 66, 68, 69, 72, 79, 79, 80, 82, "…", 318, 319, 328, 332, 340], "ζ = 1/2": [51, 51, 52, 52, 61, 61, 70, 70, 70, 70, 71, 71, 78, 78, 81, 81, 81, 81, 88, 88, 92, 92, 96, 96, 104, 104, 122, 122, 128, 128, "…", 294, 294, 295, 295, 309, 309, 324, 324, 335, 335]}}, "density_of_states": {"bin_width_cm-1": 20, "percent_of_modes": [0, 1, 3, 10, 9, 6, 7, 5, 9, 8, 7, 8, 6, 6, 7, 4, 4, 0]}, "mean_frequency_cm-1": 180, "mean_frequency_by_element_cm-1": {"Pr": 106, "Th": 104, "S": 225}, "debye_temperature_of_the_mean_frequency_K": 346, "widest_gap_cm-1": 0, "zero_point_energy_meV_per_atom": 33.5, "vibrational_free_energy_meV_per_atom": {"50 K": 33, "100 K": 29, "200 K": 11, "298 K": -18, "600 K": -148, "1000 K": -381}, "vibrational_entropy_J_per_K_mol_atoms": {"50 K": 3.4, "100 K": 10.8, "200 K": 23.6, "298 K": 32.5, "600 K": 49.3, "1000 K": 61.9}, "isochoric_heat_capacity_J_per_K_mol_atoms": {"50 K": 6.7, "100 K": 14.8, "200 K": 21.3, "298 K": 23.2, "600 K": 24.5, "1000 K": 24.8}, "isochoric_specific_heat_at_298_K_J_per_g_K": 0.275, "mean_on_site_force_constant_N_per_m": {"Pr": 108, "Th": 197, "S": 103}, "rms_displacement_along_one_axis_at_298_K_Å": {"Pr": 0.085, "Th": 0.076, "S": 0.089}, "rms_displacement_along_one_axis_at_0_K_Å": {"Pr": 0.036, "Th": 0.03, "S": 0.052}, "rms_displacement_by_axis_at_298_K_Å": {"Pr": {"a": 0.087, "b": 0.084, "c": 0.084}, "Th": {"a": 0.081, "b": 0.069, "c": 0.076}, "S": {"a": 0.092, "b": 0.088, "c": 0.087}}}, "structure": {"cell": {"a": 12.16, "b": 8.294, "c": 7.618}, "sites": [["Pr", "8d", 0.1777, 0.0001, 0.0191], ["Th", "4c", 0.4913, 0.25, 0.0741], ["S", "4c", 0.2157, 0.25, 0.3005], ["S", "4c", 0.3138, 0.25, 0.8279], ["S", "4c", 0.4985, 0.25, 0.4566], ["S", "8d", 0.0996, 0.0415, 0.661]], "relaxed_in": "r²SCAN", "starting_structure": "a calculated one from the Materials Project"}, "ground_state": {"method": "r²SCAN", "program": "our DFT code", "energy_above_hull_meV_per_atom": 0, "magnetic_order_without_4f_moments": "none"}, "notes_on_the_results": {"notes": ["The zone's boundary is listed only where a wave doubles the cell. The softest mode there has 45% of its kinetic energy on Pr, 34% on Th and 21% on S, and moves the atoms mostly along c.", "The spectrum has no gap wider than 6 cm⁻¹."]}, "run_times": {"this_property": ["Our DFT code, r²SCAN single point (32 atoms, 32 k-points): 55 s on 4 vCPUs (Intel Xeon).", "Our DFT code, r²SCAN single point, 119 runs: from 21 s (32 atoms, 32 k-points) to 3.4 min (64 atoms, 16 k-points) on 16 vCPUs, summing to 3.0 h.", "Our DFT code, r²SCAN DFPT permittivity and Born charges with their ground state (32 atoms, 24 k-points, 144-point k-mesh for the field's response in a reduced basis): 8.3 min on 16 vCPUs (Intel Xeon).", "phonopy, phonon spectrum and thermal properties from given force constants (32 atoms): 4 s on 4 vCPUs (AMD EPYC).", "phonopy, phonon density of states from given force constants (32 atoms): 2 s on 4 vCPUs (AMD EPYC).", "phonopy, phonon dispersion from given force constants (32 atoms): 1 s on 4 vCPUs (AMD EPYC).", "Together these used 50 vCPU-hours."]}}